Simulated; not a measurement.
{"property": "core-level binding energies and their shifts (XPS)", "surface": "bare AlN(10-10)", "species": "CO (carbon monoxide), adsorbed whole. Its C is bonded to 1 Al of the surface.", "structure_from": "r²SCAN+rVV10 in our DFT code relaxed it, after a search with a learned potential. It's the lowest structure found in which the adsorbate stays whole, and its reactions, which may lead lower, weren't searched for. In that functional it lies at -0.91 eV from the clean slab and the free adsorbate.", "series": ["Core levels after adsorption of light diatomic gases on bare AlN(10-10), changing the molecule", "Core levels after adsorption of CO on the bare nonpolar faces of hexagonal semiconductors, changing the compound", "Core levels after adsorption of CO on AlN(10-10), changing how the surface is ended"], "slab": "The slab was cut from the bulk crystal, with 4 bilayers and a bare, relaxed back. The lowest 2 are held. Here its cell has 48 Al, 48 N, C and O in all, on 0.93 nm², which makes 1.08 of the added species per nm².", "definition": "A binding energy is the energy that takes one electron out of that atom's core shell, with the other electrons relaxed and the nuclei held, as in the main line of an X-ray photoelectron spectrum (XPS). It counts from the clean face's vacuum level, with the substrate's own lines held where they are on the clean face, as spectra are aligned in practice. A measured spectrum counts from the sample's Fermi level, and so lies several eV lower, so it's the distances between the lines here, the substrate's included, that compare with one. A shift is this line less the other, so that a positive one is a higher binding energy. Its initial-state part is the change in the depth of the shell's Kohn–Sham level without a hole, and its final-state part is the rest, which is negative where the hole is better screened. Satellites, multiplets and vibrations are left out.", "method": "Plane-wave PAW DFT in VASP 6.6.1, in r²SCAN, HSE06 and PBEsol, all on that one structure, with a cutoff of 450 eV, real-space projectors, Gaussian smearing of 0.05 eV, the Γ point, and the Coulomb kernel cut off across the vacuum. The PAW files are Al_GW, N_GW, C and O. Each energy is the difference of two self-consistent total energies, with and without the hole (ΔSCF). The hole is spherical and has no spin, and the rest of the core is frozen. The runs have no spin. The electron leaves the slab. Our own classical correction turns the thin slab, with a hole in every cell, into a thick solid with one hole. It treats the hole as a charge in a layered dielectric (after Komsa and Pasquarello, Phys. Rev. Lett. 110, 095505, 2013), whose permittivity is the slab's own answer to a field in r²SCAN. With a hole the bands' fillings are held, with few or no empty bands, so VASP's warnings of too few bands and of their order are expected. The energy is minimised until a step gains under 3 meV, or for at most 16 steps (twice, if those still gain over 30), in PBEsol from the ground state's orbitals, and then in each other functional from the last one's. That aims at the state which grows out of the ground state, though where the hole pulls an empty level down, electrons can drift into it. Charges are Bader's, from critic2, and count the hole's own. They're only a rough guide to a shift, since a hole makes its atom's basin swell, and the border between two atoms of one element moves easily. So a species' gain of Bader electrons overstates what the hole draws from the slab, most of all where its atom is bonded to the surface. A bond here is a distance within about 0.4 Å of the sum of two covalent radii.", "scale": "The calculation gives only differences, so each functional is made to match one measured line of each element, which no shift depends on: C 1s at 290.84 eV in CH4 gas (as given by Wang and Chong, 2025); O 1s at 539.9 eV in H2O gas (as given by Ozaki et al., 2016); Al 2p3/2 at 72.7 eV from the Fermi level in aluminium (as given by Preobrajenski et al., 2021), with HSE06 made to match r²SCAN on AlCl3 gas instead; N 1s at 405.52 eV in NH3 gas (as given by Jana and Herbert, 2023). ", "known_errors": "Our lab check was on OH, water and small molecules on oxides, half of them on TiO₂. r²SCAN missed 14 measured shifts between two lines of one element in one sample by 0.30 eV on average, or 11% of their mean size (HSE06 by 0.31 eV and PBEsol by 0.29 eV), and by 1.1 at most, and had the right sign in 14 of the 14 of 0.2 eV or more. It missed 4 distances between lines of unlike elements by 0.34 eV on average, or 0.16% (HSE06 by 0.26 eV and PBEsol by 0.53 eV), and by 0.5 at most. That met our own marks. It had no case like this one, with such a species on this sort of substrate, so these values' errors may be larger. The scale of Al is set in a metallic crystal, and carries over to other materials less well. On such scales r²SCAN's binding energies of gases were off from measurements by -0.1 to +0.1 eV for Sn, -1.2 to -0.3 eV for Ti, -1.1 to -0.3 eV for Cr, +0.3 to +0.4 eV for Fe and +0.2 to +0.9 eV for Co (at most 0.3%), and no other element was tested. A distance between such a line and another element's has that error too, and shifts between like compounds should be surer. On the molecules by which we chose the PAW files, r²SCAN's shifts differed on average from those of all-electron PySCF, whose whole core relaxes, by 0.05 eV for C (1%; 10 molecules; 0.03 eV in the final-state part alone), 0.03 eV for O (2%; 8 molecules; 0.05 eV in the final-state part alone), 0.15 eV for Al (6%; 6 molecules; 0.09 eV in the final-state part alone) and 0.04 eV for N (1%; 8 molecules; 0.02 eV in the final-state part alone). In tests on a few insulators and semiconductors, a line moved by 0.03 eV on average and 0.16 at most with the holes twice as far apart, at the same coverage (21 holes, in PBEsol); by 0.03 eV on average and 0.10 at most with a thicker slab (9 holes, in PBEsol); by 0.01 eV on average and 0.08 at most with a finer k-mesh (15 holes, in PBEsol); by 0.03 eV on average and 0.13 at most with a cutoff of 600 eV and exact projectors (9 holes, in r²SCAN). Between our thin slabs of one compound, the distance of the substrate's own lines from each other varies by up to about 0.4 eV (0.7 in SrTiO₃). No shift of a surface species from a free molecule was checked against measurements, and such a one also has the error of the face's vacuum level. The lines are for this coverage, and include the field of the species in the other cells. In three PBEsol tests outside metals, a quarter of the coverage moved a line by 0.14 to 0.37 eV, or 14 to 27% of the species' change to the vacuum level. A line also depends on its structure: bonds 0.02 Å shorter moved one molecule's Hf 4f by 0.22 eV.", "substrate": {"about": "Its own lines are of a hole on one atom near the clean slab's middle, which is only 4 Å under its outermost atoms, moved by their initial-state shifts to the mean of that element's atoms there.", "binding_energy_eV": {"Al 2p3/2": {"r²SCAN": 77.53, "HSE06": 77.4, "PBEsol": 77.48}, "N 1s": {"r²SCAN": 401.11, "HSE06": 401.12, "PBEsol": 401.35}}, "electronic_permittivity_in_the_slab's_middle_in_r²SCAN": 4.4, "change_of_the_vacuum_level_from_the_clean_face's_in_r²SCAN_eV": -0.11}, "lines": [{"line": "C 1s", "atom": "C1", "which_is": "C in CO, bonded to O, and to Al of the surface", "atoms_like_it_with_itself": 1, "bond_lengths_ang": {"O": [1.13], "surface Al": [2.15]}, "height_over_the_clean_face's_outermost_heavy_atom_ang": 1.7, "rerun": "So r²SCAN and HSE06 were run again from r²SCAN's own ground state, which stops sooner, with less of that transfer, and those are the values here. Where a transfer is real, the first value may be the better one. PBEsol's correction for the images takes the new dipole too. At first r²SCAN gave 292.34 eV.", "doubt": "Its energy was slow to settle, probably as electrons drifted into a level that the hole pulls down. So every functional's value may include some or all of that transfer, and a measured line may be split, or lie higher. ", "binding_energy_eV": {"r²SCAN": 292.88, "HSE06": 293.37, "PBEsol": 292.75}, "shifts": [{"from": "free CO's C bonded to O", "eV": {"r²SCAN": -3.46, "HSE06": -3.14, "PBEsol": -3.64}, "initial-state_part_in_r²SCAN_eV": 1.05, "final-state_part_in_r²SCAN_eV": -4.51}], "in_r²SCAN": {"bader_charge_without_and_with_the_hole_e": [0.94, 0.47], "species'_gain_of_bader_electrons_with_the_hole": 0.75, "correction_for_the_hole's_images_already_included_eV": 3.3}}, {"line": "O 1s", "atom": "O2", "which_is": "O in CO, bonded to C", "atoms_like_it_with_itself": 1, "bond_lengths_ang": {"C": [1.13]}, "height_over_the_clean_face's_outermost_heavy_atom_ang": 2.7, "rerun": "So r²SCAN and HSE06 were run again from r²SCAN's own ground state, which stops sooner, with less of that transfer, and those are the values here. Where a transfer is real, the first value may be the better one. PBEsol's correction for the images takes the new dipole too. At first r²SCAN gave 538.93 eV.", "doubt": "Its energy was slow to settle, probably as electrons drifted into a level that the hole pulls down. So every functional's value may include some or all of that transfer, and a measured line may be split, or lie higher. ", "binding_energy_eV": {"r²SCAN": 539.34, "HSE06": 539.52, "PBEsol": 539.21}, "shifts": [{"from": "free CO's O bonded to C", "eV": {"r²SCAN": -3.31, "HSE06": -3.08, "PBEsol": -3.53}, "initial-state_part_in_r²SCAN_eV": 0.44, "final-state_part_in_r²SCAN_eV": -3.75}], "in_r²SCAN": {"bader_charge_without_and_with_the_hole_e": [-1.11, -0.65], "species'_gain_of_bader_electrons_with_the_hole": 0.68, "correction_for_the_hole's_images_already_included_eV": 3.36}}, {"line": "Al 2p3/2", "atom": "Al3", "which_is": "surface Al bonded to 3 N, and to C of the species", "atoms_like_it_with_itself": 1, "bond_lengths_ang": {"N": [1.78, 1.87, 1.87], "species C": [2.15]}, "height_over_the_clean_face's_outermost_heavy_atom_ang": -0.1, "binding_energy_eV": {"r²SCAN": 78.11, "HSE06": 78.06, "PBEsol": 78.02}, "shifts": [{"from": "the substrate's own line", "eV": {"r²SCAN": 0.58, "HSE06": 0.65, "PBEsol": 0.54}, "initial-state_part_in_r²SCAN_eV": 0.38, "final-state_part_in_r²SCAN_eV": 0.2}], "in_r²SCAN": {"bader_charge_without_and_with_the_hole_e": [2.39, 2.64], "correction_for_the_hole's_images_already_included_eV": 3.23}}], "agreement_of_the_functionals": {"shifts_whose_sign_they_agree_on": 3, "shifts_whose_sign_they_disagree_on": 0, "their_mean_span": "0.35 eV, or 14% of the shifts' mean size"}, "clean_face's_top_atoms'_binding_energies_in_r²SCAN_eV": ["Al bonded to 3 N, 0.2 Å deep: 78.31", "Al bonded to 4 N, 0.8 Å deep: 77.14"], "structure": {"about": "In Å, with z along the outward normal. The atoms with lines are numbered, and the rest of the species and the slab's nearest atoms follow.", "cell_ang": [[10.556, 0.0, 0.0], [-4.685, 8.773, 0.0], [0.0, 0.0, 22.0]], "atoms": ["C1 0.00 0.00 0.00", "O2 0.19 -0.38 1.05", "Al3 -0.59 1.11 -1.74", "N -1.43 2.69 -1.66", "N -1.64 -0.21 -2.52", "N 1.10 1.25 -2.52", "N 0.89 -1.64 -1.66", "Al -3.06 2.50 -2.42", "Al -0.36 3.94 -2.42", "Al -1.93 0.35 -4.34", "Al 0.79 1.80 -4.34", "Al -0.76 -1.88 -2.46", "Al 2.00 -0.41 -2.46", "Al 2.12 2.64 -1.89", "Al -3.36 -0.29 -1.89", "N -2.82 2.01 -4.31", "N -0.09 3.47 -4.31", "N -0.28 0.54 -5.21"]}, "run_times": ["the ground state of a slab in VASP, in PBEsol and then r²SCAN and then HSE06, with its answer to a field (98 atoms): 696 s on 16 vCPUs (AMD EPYC).", "a core hole of a slab in VASP, in PBEsol and then r²SCAN and then HSE06, 3 runs (98 atoms): 232 to 526 s each on 16 vCPUs (AMD EPYC, Intel Xeon).", "a core hole of a slab in VASP, in r²SCAN and then HSE06, 2 runs (98 atoms): 677 to 728 s each on 16 vCPUs (AMD EPYC)."]}